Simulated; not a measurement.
{"molecule": "GaMe2(acac)", "what": "The cross section and rate for the ionisation of (acetylacetonato)dimethylgallium by electrons, with its polarisability, in the gas", "formula": "C7H13GaO2", "ligands": {"Me": "methyl", "acac": "acetylacetonato"}, "about": "Each species is calculated as one molecule in vacuum, in its lowest form found. Molecules are chosen to fill series, and some have never been made.", "series": ["The ions of MMe2(acac), in the gas", "The ions of GaMe2X, in the gas", "The ions of GaMeₙ(acac), in the gas", "The ions of GaMe₃₋ₙ(acac)ₙ, in the gas"], "method": {"structure": "The lowest form found of the neutral, a singlet, from starts that the learned potential OrbMol-v2 proposed. It was relaxed in ωB97X-D3(BJ), in PySCF.", "cross_section": "The binary-encounter-Bethe (BEB) model of Kim and Rudd (Phys. Rev. A 50, 3954), a formula with no fitted constant, on the binding and kinetic energies of Hartree–Fock orbitals from PySCF 2.15.1. Those are in def2-TZVP. The level with the largest share (99%) of the orbital that ωB97X-D3(BJ)'s ion lacks is moved to ωB97M-V's vertical ionisation energy, as is any that lies above that, and the others keep Hartree–Fock's energies, which are often too deep. The rates depend strongly on those levels, so they're rougher than the peak. It's the total over all the ions that a collision gives, but leaves out excitation followed by autoionisation. Orbitals of like energies are listed together. Atoms beyond Ne have that basis uncontracted, and SBKJC core potentials, after Huo and Kim (Chem. Phys. Lett. 319, 576). Ionisation from those cores is left out.", "on_G₀W₀'s_levels": "The same sum, on ωB97X-D3(BJ)'s orbitals in that basis, with their binding energies from PySCF's G₀W₀ (density-fitted, by analytic continuation), and with no level moved. Each estimates a band of the photoelectron spectrum, without spin–orbit coupling, though beyond about 20 eV a real band often breaks up into satellites. Levels that DFT puts deeper than 40 eV only keep DFT's energies, and are marked so. A level's make-up is Löwdin's, in the free atoms' orbitals.", "dipole_and_polarisability": "ωB97M-V without its VV10 term, in PySCF, with all electrons in x2c-TZVPPall and diffuse functions. The polarisability is the electronic part alone, from the dipole in small static fields."}, "checks_against_measurements": ["On 13 measured peak cross sections of main-group molecules (etchants, CO2 and halides of Si, Ga, Ge and Sn), BEB on Hartree–Fock's levels is off by a mean of 1.54 Å² (20.6%), and it misses the limits that were set beforehand (20% in values, 50% in their differences, and 85% of those with the right sign). Its mean signed error is -9.8%, and its largest is 3.71 Å². Its differences between related molecules are 38% off, and 10 of the 11 that are clearly not zero have the right sign. On those 13, BEB on G₀W₀'s levels is off by 22.7%, and misses the limits too. On 7 more (alcohols, oxides of nitrogen and C2H2), which are too few to judge, the two are off by 12.5% and 20.6%, or 16.1% and 19.5% with a rough value for SiMe4.", "The rates, and the cross sections away from the peak, aren't checked.", "On 240 measured photoelectron bands up to 20 eV, of 50 small closed-shell molecules with no metal (matched in order), G₀W₀ is off by a mean of 0.24 eV (1.6%) and at most 1.0 eV, which passes the limit of 3% that was set beforehand. On 58 measured first bands of closed shells, many with heavy atoms, G₀W₀ is off by a mean of 0.15 eV (1.3%) and at most 0.5 eV, which passes the limit of 3% that was set beforehand. Radicals' aren't checked.", "On 16 measured polarisabilities (of hydrides, halides, three metallocenes and OsO4), ωB97M-V is off by a mean of 0.31 Å³ (3.6%), which passes the limit of 6% that was set beforehand, as do its trends. It had no case like this one, so this counts as unchecked."], "vertical_ionisation_energy_eV": {"ωB97M-V": 8.57, "PBE0-D3(BJ)": 8.27, "r²SCAN-D4": 8.08, "B2GP-PLYP-D3(BJ)": 8.6}, "Hartree–Fock_orbitals_[binding_eV,kinetic_eV,electrons]": [[9.3, 40.4, 2, "moved to the ionisation energy"], [10.3, 32.3, 2], [11.8, 42.1, 2], [11.9, 61.7, 2], [13.9, 33.7, 2], [13.9, 48.8, 2], [14.1, 27.6, 4], [14.2, 40.9, 2], [14.3, 25.9, 2], [14.7, 36.7, 2], [15.1, 33.4, 2], [15.6, 29.1, 2], [15.9, 39.8, 2], [16.4, 31.6, 2], [16.7, 46.2, 2], [17.0, 32.9, 2], [18.4, 38.3, 2], [18.8, 53.6, 2], [20.7, 52.7, 2], [22.2, 48.5, 2], [24.3, 36.9, 4], [26.3, 37.9, 2], [27.8, 45.7, 2], [29.2, 50.2, 2], [30.8, 344.5, 10], [37.9, 71.4, 4], [122.0, 166.7, 6], [177.9, 88.5, 2], [306.2, 435.9, 14], [559.4, 794.4, 4]], "BEB_cross_section_Å²": {"10 eV": 0.238, "12 eV": 0.796, "15 eV": 2.3, "20 eV": 6.74, "30 eV": 13.8, "50 eV": 20.2, "70 eV": 21.9, "100 eV": 21.8, "200 eV": 17.9, "500 eV": 10.9, "1000 eV": 6.73}, "its_peak": {"eV": 81, "Å²": 22.1}, "BEB_rate_coefficient_for_Maxwellian_electrons_m³_per_s": {"kT = 2 eV": {"value": 4.8e-16, "with_the_methods'_highest_and_lowest_ionisation_energies": [4.7e-16, 5.8e-16]}, "kT = 3 eV": {"value": 3.7e-15, "with_the_methods'_highest_and_lowest_ionisation_energies": [3.7e-15, 4.1e-15]}, "kT = 5 eV": {"value": 2.5e-14, "with_the_methods'_highest_and_lowest_ionisation_energies": [2.5e-14, 2.6e-14]}, "kT = 10 eV": {"value": 1.4e-13, "with_the_methods'_highest_and_lowest_ionisation_energies": [1.4e-13, 1.4e-13]}}, "on_G₀W₀'s_levels": {"G₀W₀_levels_[binding_eV,kinetic_eV,electrons,make-up]": [[8.7, 45.8, 2, "63% C 2p, 29% O 2p"], [9.8, 34.3, 2, "74% C 2p"], [10.3, 65.9, 2, "67% O 2p, 28% C 2p"], [10.8, 50.6, 2, "43% C 2p, 34% O 2p"], [12.4, 51.3, 2, "41% O 2p, 33% C 2p"], [12.7, 45.0, 2, "46% O 2p, 34% C 2p"], [13.3, 30.4, 6, "55% C 2p, 35% H 1s"], [13.5, 26.0, 2, "59% C 2p, 36% H 1s"], [13.6, 35.9, 2, "46% C 2p, 26% H 1s"], [13.9, 35.0, 2, "58% C 2p, 31% H 1s"], [14.6, 29.8, 2, "56% C 2p, 36% H 1s"], [14.6, 39.3, 2, "53% C 2p"], [14.9, 45.1, 2, "52% C 2p, 32% O 2p"], [15.2, 31.5, 2, "57% C 2p, 22% H 1s"], [15.5, 32.4, 2, "60% C 2p, 22% O 2p"], [16.5, 37.5, 2, "53% C 2p"], [16.7, 57.2, 2, "41% O 2p, 38% C 2p"], [18.3, 54.7, 2, "42% O 2p"], [19.5, 50.1, 2, "40% C 2p, 27% C 2s"], [21.5, 47.4, 4, "47% C 2s, 36% H 1s"], [22.9, 40.6, 2, "43% C 2s, 31% C 2p"], [24.2, 145.4, 2, "32% Ga 3d, 32% C 2s"], [25.0, 57.7, 2, "52% C 2s, 20% C 2p"], [25.0, 338.8, 8, "96% Ga 3d"], [25.2, 237.4, 2, "64% Ga 3d"], [31.8, 71.1, 4, "57% O 2s"], [104.2, 165.5, 6, "100% Ga 3p", "DFT's"], [155.0, 87.9, 2, "99% Ga 3s", "DFT's"], [280.1, 435.5, 14, "99% C 1s", "DFT's"], [523.1, 793.8, 4, "100% O 1s", "DFT's"]], "BEB_cross_section_Å²": {"10 eV": 0.205, "12 eV": 1.0, "15 eV": 3.18, "20 eV": 8.56, "30 eV": 16.5, "50 eV": 23.3, "70 eV": 25.0, "100 eV": 24.6, "200 eV": 20.1, "500 eV": 12.2, "1000 eV": 7.54}, "its_peak": {"eV": 78, "Å²": 25.1}, "BEB_rate_coefficient_for_Maxwellian_electrons_m³_per_s": {"kT = 2 eV": 5.9e-16, "kT = 3 eV": 4.7e-15, "kT = 5 eV": 3.1e-14, "kT = 10 eV": 1.7e-13}, "agreement": "Its first level, at 8.75 eV, is 2% above ωB97M-V's vertical ionisation energy. Its peak is 13% above that on Hartree–Fock's levels, and its rate at kT = 3 eV is 27% above theirs."}, "in_ωB97M-V": {"dipole_moment_D": 3.05, "mean_polarisability_Å³": 18.4}, "atoms_in_ωB97X-D3(BJ)_Å": "Ga 0.000 0.000 0.000; C 1.137 -1.596 -0.097; H 2.205 -1.326 -0.071; H 0.957 -2.159 -1.026; H 0.936 -2.267 0.752; C -0.110 1.547 -1.204; H -0.864 2.264 -0.844; H -0.392 1.241 -2.224; H 0.856 2.073 -1.268; C -0.400 1.401 3.992; C -0.773 0.747 2.685; O 0.158 0.711 1.817; C -2.070 0.232 2.510; C -2.524 -0.419 1.349; C -3.934 -0.953 1.296; O -1.834 -0.615 0.296; H 0.455 0.862 4.428; H -0.068 2.431 3.793; H -1.231 1.414 4.710; H -2.769 0.332 3.339; H -4.492 -0.762 2.221; H -3.896 -2.036 1.104; H -4.458 -0.489 0.446", "run_times": ["ωB97X-D3(BJ) relaxations of a neutral species, with its vibrations, and its single points in four functionals and with spin–orbit coupling, and its ions at that structure, its Hartree–Fock orbitals and its dipole in small fields, in PySCF (23 atoms): 873 s on 16 vCPUs (AMD EPYC).", "ωB97X-D3(BJ) single points of a neutral and its cation, with the neutral's Hartree–Fock orbitals and G0W0 levels, in PySCF (23 atoms): 272 s on 16 vCPUs (Intel Xeon)."]}